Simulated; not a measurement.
{"formula": "Y3Co2Pd", "space_group": "P4/mmm", "property": "optical response and colour of a metal", "method": {"name": "r²SCAN", "program": "dft", "known_error": "In our tests on 21 metals, its reflectance near 633 nm missed the measured one by 4 percentage points in the median, but by 19 to 28 in copper, TiN and AuAl₂, and in an earlier test by 38 in VN."}, "notes": ["The spectrum is that of independent particles, without local fields or spin–orbit coupling. The free electrons' damping isn't calculated, but taken as 0.1 eV. The transitions between bands are smeared by 0.1 eV, and their lifetimes, which would smooth peaks and dips, are left out.", "A reflectance is a flat surface's at normal incidence, and the colour is that of its mirror reflection in daylight. They and ε are means over polarisations. The film is free-standing and has that mean ε, and the sunlight is AM1.5G. The sphere is far smaller than the wavelength, and a value for a range is a mean over photon energy.", "These are the figures of the magnetic order that is given, and can change much with that order. The plasma energy and colour can be far off if the moments are false.", "The lowest plasmon is taken as the first energy at which ε₁ rises through zero with an ε₂ under 2, or under 5 if that zero is sharp. The strongest peak of energy loss can lie far higher. Over 8 eV ε₁ often grazes zero, so the plasmon can be many eV wide, and another zero could have counted. Its energy hasn't been tested against measurement.", "The remaining notes are on the crystal's structure and ground state.", "r²SCAN puts the magnetic metals Cr, Fe and Co too low in energy beside many of their compounds, so one that has been made can seem unstable, most of all where that element is among its competing phases.", "r²SCAN can give a metal moments that are too large, or that the real one lacks, and can choose the wrong order."], "values": {"unscreened_plasma_energy_of_free_electrons_eV": 4.49, "least_unscreened_plasma_energy_over_polarisations_eV": 4.14, "polarisation_of_plasmon_and_onset": "across c", "lowest_plasmon_eV": 11.9, "interband_onset_eV": null, "reflectance_percent": {"450 nm": 46, "550 nm": 50, "633 nm": 49, "650 nm": 50}, "permittivity_at_633_nm": {"ε1": 1.9, "ε2": 17}, "interband_ε2": {"0.5 eV": 12, "0.75 eV": 12, "1 eV": 13, "1.25 eV": 15, "1.5 eV": 22, "2 eV": 17, "3 eV": 12, "5 eV": 9.3}, "colour_CIELAB": {"L*": 75, "a*": -1, "b*": 4, "C*": 4}, "sunlight_absorbed_by_an_opaque_piece_percent": 48, "daylight_through_a_10_nm_film_percent": 28, "width_of_hyperbolic_range_eV": 0.0, "absorption_of_a_small_sphere_in_water_um2_per_um3": {"400 to 700 nm": 17, "700 to 1350 nm": 6.6}, "mean_interband_ε2_from_800_to_2500_nm": 14}, "structure": {"cell": {"a": 3.434, "c": 10.248}, "sites": [["Y", "1a", 0, 0, 0], ["Y", "2g", 0, 0, 0.3257], ["Co", "2h", 0.5, 0.5, 0.1684], ["Pd", "1d", 0.5, 0.5, 0.5]], "relaxed_in": "r²SCAN", "starting_structure": "a calculated one from the Alexandria database"}, "ground_state": {"method": "r²SCAN", "program": "dft", "energy_above_hull_meV_per_atom": 7, "magnetic_order": "ferromagnetic"}, "notes_on_the_results": {"notes": ["The free electrons' plasma energy is 4.49 eV (4.6 across c and 4.1 along c). The plasmon is given for light polarised across c, where the crystal conducts best. That polarisation's ε₁ first rises through zero at 1.04 eV, but with an ε₂ of 14 that is too damped to count as a plasmon. The lowest zero that is sharp, or has little loss, is the plasmon at 11.90 eV.", "Up to 8 eV, the mean ε₂ of the transitions between bands has a local peak of 22 at 1.6 eV. For light polarised across c, the ε₂ of the transitions between bands is already over 1 at 0.3 eV, the lowest energy that is looked at, so no onset is given. A clear window, in which it stays under 1 just above the plasmon, is looked for only where the plasmon lies under 5 eV.", "At 633 nm, depending on the polarisation, it reflects 50% across c and 48% along c, a contrast of 2 points.", "The absorption of a small sphere of it in water has no strong, clear peak between 0.5 and 5 eV, but rises to 52 μm² per μm³ by 5 eV. The sphere's plasmon needs ε₁ near −3.5 and a small ε₂.", "From 2.22 eV to 2.68 eV, ε₁ is negative for one polarisation and positive for another, and that is the widest of several such stretches. But to count as hyperbolic it has to be larger in size than ε₂ in both, and no such range is 0.05 eV wide. Within that stretch it comes nearest at 2.46 eV, where ε is 1.3 + 14i across c and −1.2 + 12i along c."]}, "run_times": {"this_property": ["r²SCAN single point with independent-particle optics (6 atoms, 726 k-points, 363-point k-mesh for the optics, 112 bands, k·p interpolation between the k-points, spin-polarised): 98 s on 4 vCPUs (AMD EPYC)."]}}